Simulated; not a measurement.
{"material": "amorphous SiO₂/largely crystalline HfO₂ with an oxide layer of 50% Li and 50% Sc", "family": "dipole layers between amorphous silica and largely crystalline hafnia", "design": {"dopant": "Sc", "codopant": "Li", "share": 50}, "added_cations_1e14_per_cm2": {"Li": 3.63, "Sc": 3.63}, "method": "Learned potentials made this structure. NEP89 quenched the two films, and PET-MAD relaxed them, and then, with every mass set to 25 u, melted the middle of the stack at 5000 K, held it at 3200 K for 4.5 ps, cooled it to 1400 K in 9 ps and then to 100 K, and relaxed it. r²SCAN at 500 eV (PAW, Γ point, dipole correction) then relaxed it for up to 12 steps, towards 0.12 eV/Å. Atoms tagged 0 stayed where the potentials put them, and those tagged 2 moved as one body. The undoped stacks' and crystalline oxides' values were calculated beforehand in the DFT code, with the same PAW files. A threshold shift is the vacuum step of a blank, which is the same stack with a layer of HfO₂, less this stack's.", "check_against_measurements": "This method missed its check: for six elements, differences between mean shifts were 0.32 V off, where 0.25 was allowed and predicting no change gives 0.44. That supports a large change's direction, and not its size. The other quantities are unchecked. No measured shift was compared for Li. Measured with Sc alone, in other stacks: −0.05 V for a whole film of its oxide, with fixed charge taken out (Adachi et al., ECS Transactions 11(4), 157, 2007).", "limits": "There is no silicon channel, gate metal or fixed charge, and the layer was put at the interface by hand. The potentials have no explicit long-range electrostatics. PET-MAD's energies favour large dipoles more than r²SCAN's do, so it probably exaggerates differences between layers. The slab's free faces can set its gap. The melt's height is fixed by an assumed volume for each oxide, which the added thickness mostly repeats.", "note": "This is one small glass. Its step scatters from glass to glass by 0.6 to 1.2 V, depending on the layer, so only the mean of many is a prediction. A state's shares are as the DFT code divides it among the atoms, and another division would give other shares.", "zero_of_the_shifts": "The blank only adds HfO₂ to HfO₂, which should shift nothing, yet its vacuum step lies 0.26 ± 0.05 V from that of the stack with no layer, for an unknown cause. So the zero of these shifts is unsure by about that much, and those from the blank were mostly more negative than the measured ones.", "threshold_shift_of_all_cells_V": {"mean": -0.654, "standard_error": 0.082, "cells": 128, "mean_from_the_stack_with_no_layer": -0.389}, "r2SCAN": {"vacuum_step_hafnia_less_silica_eV": -1.98, "slab_gap_eV": 3.908, "highest_filled_state_shares": {"O": 0.93, "Si": 0.02, "Hf": 0.02, "Sc": 0.01, "Li": 0.01}, "lowest_empty_state_shares": {"O": 0.39, "Si": 0.0, "Hf": 0.61, "Sc": 0.0, "Li": 0.0}, "threshold_shift_V": 1.029, "largest_force_left_eV_per_angstrom": 0.07, "dopants": {"Li": {"effective_coordination_number": 3.58, "oxygen_bond_angstrom": 1.963, "share_of_its_oxygens_on_Si": 0.58, "share_of_its_oxygens_on_Hf": 0.58}, "Sc": {"effective_coordination_number": 4.6, "oxygen_bond_angstrom": 2.064, "share_of_its_oxygens_on_Si": 0.56, "share_of_its_oxygens_on_Hf": 0.5}}, "Si_O_Si_bridges": 41, "oxygens_on_one_Si": 14, "O_O_bonds": 0}, "structure_from_the_learned_potentials": {"cell_angstrom": [10.5, 10.5, 28.0], "elements": "O O O O Si O O Si O O O Si O O Si O O Si O O O O O O O O O O Si O Si O Si O O Si O Si O O O O Si O Si O O Si O O Si Si Si O O Si O O O O O Si Si O Si Si O Si Si Si O O O O O O O O O O Hf Hf Hf Hf Hf O Hf O O Hf Hf O O O O O O O O Hf O O O Hf Hf O Hf O O Hf Hf O Hf O O Hf O O O O O O Hf O O Hf Hf Hf O O Hf Hf Hf O Hf O O O O O O O O O O Sc O Li O O O O Sc Sc Li O Li O Li Sc", "tags": "0100001010110000100011001011011001110111011010101010100011111110001101102121212122212111221212222211221212211112222121111221121121112222111112211111111111111111", "positions_angstrom": [[1.927, 1.31, 7.628], [1.222, 8.388, 17.223], [3.949, 4.829, 5.857], [0.362, 1.265, 5.507], [1.901, 1.433, 5.995], [4.692, 8.739, 5.372], [7.906, 3.256, 13.879], [2.369, 4.428, 5.986], [10.21, 2.162, 14.623], [0.579, 6.617, 7.43], [4.136, 6.105, 11.177], [6.34, 3.805, 13.926], [9.398, 4.539, 7.208], [5.057, 4.369, 8.057], [8.849, 8.543, 6.052], [2.846, 0.21, 5.48], [9.922, 3.268, 12.153], [0.757, 1.27, 8.744], [10.086, 7.746, 5.331], [2.122, 8.178, 5.852], [7.717, 9.282, 11.591], [1.094, 9.264, 12.007], [7.41, 8.107, 5.419], [7.438, 3.297, 8.433], [5.218, 2.634, 9.924], [5.612, 6.641, 6.666], [4.907, 8.092, 9.709], [3.882, 8.461, 12.303], [5.364, 5.053, 6.626], [9.995, 4.785, 14.27], [5.65, 5.57, 11.463], [6.166, 9.104, 7.491], [8.04, 3.655, 6.956], [6.405, 4.969, 10.187], [10.015, 5.762, 9.274], [9.365, 7.333, 9.071], [9.86, 1.13, 7.94], [0.115, 1.996, 11.407], [4.461, 0.794, 11.774], [0.446, 2.43, 9.839], [2.357, 2.89, 5.433], [9.493, 0.794, 11.489], [1.35, 8.465, 15.546], [6.804, 4.389, 6.145], [9.548, 3.338, 13.725], [1.598, 4.3, 7.442], [2.4, 8.034, 10.139], [5.981, 8.136, 6.183], [10.358, 8.38, 9.747], [1.528, 5.65, 5.232], [5.424, 1.152, 10.545], [9.491, 1.085, 6.352], [6.061, 3.764, 9.167], [8.904, 10.156, 5.901], [3.611, 9.394, 7.678], [0.962, 7.053, 5.913], [7.667, 0.524, 13.526], [1.477, 1.614, 12.116], [8.19, 7.202, 10.21], [1.27, 10.484, 9.644], [6.407, 6.881, 12.063], [8.013, 0.331, 11.96], [7.818, 7.678, 11.733], [8.875, 8.168, 7.626], [4.966, 9.235, 8.57], [0.256, 5.11, 7.946], [8.637, 7.374, 13.117], [1.134, 9.045, 10.414], [3.306, 9.262, 6.079], [3.811, 7.696, 10.865], [5.231, 0.133, 9.318], [8.444, 2.309, 6.132], [2.603, 6.67, 22.706], [2.958, 5.839, 14.176], [2.599, 1.421, 22.709], [4.665, 3.27, 17.689], [6.101, 9.11, 22.765], [8.082, 0.284, 16.947], [4.348, 1.46, 20.755], [4.337, 8.618, 17.531], [9.602, 5.299, 21.235], [4.351, 2.713, 22.339], [0.852, 7.962, 22.336], [1.264, 5.341, 14.972], [7.85, 7.963, 22.336], [2.688, 5.891, 19.05], [0.751, 6.75, 18.598], [9.567, 0.208, 19.083], [7.85, 1.463, 20.754], [0.852, 2.712, 22.337], [0.665, 1.821, 18.792], [2.602, 9.11, 22.768], [3.173, 1.053, 16.821], [0.853, 4.184, 20.948], [0.847, 1.461, 20.753], [2.602, 3.862, 22.766], [9.6, 6.667, 22.707], [7.848, 6.712, 20.752], [6.379, 5.009, 15.023], [1.5, 1.442, 15.426], [6.1, 6.669, 22.706], [9.602, 3.858, 22.76], [5.946, 7.761, 15.138], [2.604, 0.049, 21.24], [9.748, 9.62, 17.199], [6.101, 1.42, 22.709], [6.101, 5.299, 21.236], [5.634, 2.485, 14.494], [9.704, 5.595, 19.12], [8.044, 6.796, 18.603], [4.067, 1.484, 18.549], [7.851, 9.436, 20.949], [6.101, 0.049, 21.239], [9.602, 9.107, 22.76], [6.102, 3.861, 22.763], [7.924, 1.551, 18.563], [4.349, 6.71, 20.75], [0.544, 7.238, 14.868], [8.248, 8.351, 16.299], [4.454, 5.739, 17.071], [6.219, 5.494, 19.009], [4.351, 4.183, 20.949], [4.351, 7.961, 22.337], [5.803, 0.171, 15.595], [5.69, 4.394, 12.584], [7.852, 2.713, 22.337], [6.201, 9.086, 16.636], [6.243, 4.513, 17.052], [4.351, 9.434, 20.95], [2.884, 0.767, 14.251], [2.918, 4.369, 17.484], [4.659, 7.017, 18.622], [9.603, 0.048, 21.237], [0.855, 9.435, 20.95], [2.602, 5.298, 21.236], [7.851, 4.185, 20.948], [5.987, 0.706, 18.924], [7.84, 5.799, 16.9], [7.251, 2.78, 17.043], [0.486, 0.836, 17.101], [1.239, 5.605, 16.989], [9.602, 1.416, 22.709], [0.85, 6.71, 20.752], [9.637, 8.079, 18.576], [9.499, 2.798, 18.733], [2.669, 0.108, 12.45], [2.343, 2.978, 18.785], [10.332, 8.4, 13.271], [2.87, 8.563, 15.095], [6.491, 8.061, 18.534], [0.413, 9.772, 15.261], [6.948, 1.201, 11.103], [4.092, 7.437, 14.082], [7.343, 1.413, 15.273], [2.773, 9.706, 17.531], [2.041, 3.469, 15.812], [4.338, 1.315, 15.375], [2.532, 0.275, 19.189], [5.578, 0.788, 13.331], [7.771, 6.846, 14.981]]}, "structure_after_r2SCAN": {"cell_angstrom": [10.5, 10.5, 28.0], "elements": "O O O O Si O O Si O O O Si O O Si O O Si O O O O O O O O O O Si O Si O Si O O Si O Si O O O O Si O Si O O Si O O Si Si Si O O Si O O O O O Si Si O Si Si O Si Si Si O O O O O O O O O O Hf Hf Hf Hf Hf O Hf O O Hf Hf O O O O O O O O Hf O O O Hf Hf O Hf O O Hf Hf O Hf O O Hf O O O O O O Hf O O Hf Hf Hf O O Hf Hf Hf O Hf O O O O O O O O O O Sc O Li O O O O Sc Sc Li O Li O Li Sc", "tags": "0100001010110000100011001011011001110111011010101010100011111110001101102121212122212111221212222211221212211112222121111221121121112222111112211111111111111111", "positions_angstrom": [[1.927, 1.31, 7.628], [1.52, 8.877, 16.967], [3.949, 4.829, 5.857], [0.362, 1.265, 5.507], [1.901, 1.433, 5.995], [4.692, 8.739, 5.372], [8.111, 3.796, 13.811], [2.369, 4.428, 5.986], [10.29, 2.6, 14.591], [0.579, 6.617, 7.43], [4.14, 6.164, 11.139], [6.534, 4.281, 13.871], [9.398, 4.539, 7.208], [5.057, 4.369, 8.057], [8.849, 8.543, 6.052], [2.846, 0.21, 5.48], [9.938, 3.315, 12.005], [0.757, 1.27, 8.744], [10.086, 7.746, 5.331], [2.122, 8.178, 5.852], [7.63, 9.441, 11.642], [1.215, 9.298, 11.98], [7.41, 8.107, 5.419], [7.438, 3.297, 8.433], [5.195, 2.696, 9.918], [5.612, 6.641, 6.666], [4.955, 8.055, 9.652], [3.989, 8.606, 12.166], [5.364, 5.053, 6.626], [10.417, 5.133, 13.813], [5.682, 5.711, 11.37], [6.166, 9.104, 7.491], [8.04, 3.655, 6.956], [6.431, 5.069, 10.113], [10.003, 5.784, 9.27], [9.394, 7.366, 9.057], [9.86, 1.13, 7.94], [0.162, 1.996, 11.398], [4.526, 0.895, 11.79], [0.55, 2.432, 9.848], [2.357, 2.89, 5.433], [9.531, 0.805, 11.395], [1.531, 8.943, 15.29], [6.804, 4.389, 6.145], [9.738, 3.705, 13.545], [1.598, 4.3, 7.442], [2.434, 8.047, 10.078], [5.981, 8.136, 6.183], [10.406, 8.38, 9.766], [1.528, 5.65, 5.232], [5.432, 1.206, 10.506], [9.491, 1.085, 6.352], [6.074, 3.801, 9.162], [8.904, 10.156, 5.901], [3.611, 9.394, 7.678], [0.962, 7.053, 5.913], [7.72, 0.922, 13.416], [1.438, 1.594, 12.264], [8.19, 7.342, 10.176], [1.29, 10.498, 9.628], [6.407, 7.038, 12.002], [8.021, 0.498, 11.888], [7.811, 7.844, 11.67], [8.875, 8.168, 7.626], [4.966, 9.235, 8.57], [0.256, 5.11, 7.946], [8.701, 7.55, 13.013], [1.193, 9.071, 10.392], [3.306, 9.262, 6.079], [3.84, 7.742, 10.8], [5.18, 0.133, 9.34], [8.444, 2.309, 6.132], [2.906, 7.294, 22.505], [3.233, 6.257, 14.174], [2.902, 2.045, 22.508], [4.946, 3.827, 17.525], [6.404, 9.734, 22.563], [8.407, 0.846, 16.767], [4.651, 2.085, 20.553], [4.554, 9.176, 17.365], [9.904, 5.923, 21.033], [4.654, 3.338, 22.137], [1.155, 8.587, 22.135], [1.482, 5.773, 14.805], [8.153, 8.587, 22.135], [2.98, 6.455, 18.852], [1.04, 7.298, 18.396], [9.886, 0.785, 18.895], [8.153, 2.087, 20.552], [1.154, 3.337, 22.136], [1.026, 2.372, 18.572], [2.904, 9.735, 22.567], [3.413, 1.652, 16.686], [1.156, 4.808, 20.747], [1.15, 2.086, 20.551], [2.904, 4.486, 22.565], [9.903, 7.291, 22.505], [8.151, 7.337, 20.55], [6.544, 5.579, 14.854], [1.717, 1.954, 15.193], [6.402, 7.294, 22.505], [9.904, 4.483, 22.558], [6.161, 8.341, 15.045], [2.906, 0.673, 21.038], [10.042, 10.172, 17.031], [6.404, 2.045, 22.508], [6.404, 5.924, 21.034], [5.873, 3.005, 14.552], [9.965, 6.2, 18.916], [8.344, 7.436, 18.342], [4.387, 2.042, 18.353], [8.153, 10.06, 20.747], [6.404, 0.674, 21.037], [9.904, 9.731, 22.558], [6.404, 4.485, 22.562], [8.267, 2.13, 18.38], [4.652, 7.335, 20.548], [0.713, 7.668, 14.709], [8.447, 8.812, 16.343], [4.722, 6.292, 16.876], [6.505, 6.06, 18.807], [4.654, 4.808, 20.748], [4.654, 8.586, 22.135], [6.034, 0.753, 15.596], [5.771, 4.576, 12.51], [8.154, 3.338, 22.136], [6.422, 9.653, 16.565], [6.505, 5.053, 16.914], [4.654, 10.058, 20.748], [3.188, 1.245, 14.164], [3.186, 4.914, 17.282], [4.907, 7.556, 18.436], [9.906, 0.673, 21.035], [1.158, 10.06, 20.749], [2.904, 5.923, 21.035], [8.153, 4.81, 20.746], [6.308, 1.239, 18.754], [8.13, 6.291, 16.711], [7.537, 3.341, 16.918], [0.831, 1.316, 16.915], [1.474, 6.092, 16.824], [9.904, 2.041, 22.508], [1.153, 7.334, 20.551], [9.981, 8.67, 18.425], [9.859, 3.349, 18.51], [2.798, 0.147, 12.573], [2.658, 3.581, 18.637], [10.469, 8.355, 13.021], [2.998, 9.09, 14.667], [6.712, 8.612, 18.428], [0.59, 10.255, 15.072], [6.992, 1.309, 10.945], [4.37, 7.82, 13.992], [7.612, 1.934, 15.145], [2.995, 10.295, 17.331], [2.237, 3.947, 15.658], [4.57, 1.857, 15.303], [2.82, 0.863, 19.006], [5.616, 1.291, 13.317], [7.912, 7.349, 14.913]]}, "run_times": ["melt and quench of 2 cells with the learned potential PET-MAD, 64 runs (160 atoms): 2,253 to 5,041 s each on 4 vCPUs (AMD EPYC, Intel Xeon).", "r²SCAN relaxation, 128 runs (160 atoms): 98 to 742 s each on 16 vCPUs (AMD EPYC, Intel Xeon).", "HSE06 single point, 4 runs (160 atoms): 437 to 565 s each on 16 vCPUs (AMD EPYC)."]}